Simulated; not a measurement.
{"formula": "LiPbBrF2", "space_group": "Cmcm", "property": "relaxed structure and formation energy", "method": {"name": "r²SCAN", "program": "dft", "known_error": "On oxides and halides in our tests, it missed measured formation enthalpies by 0.07 eV per atom and volumes by 1% on average. Its competing phases and elements may have used any of our builds. Put on one zero, their energies agreed within 0.13 meV per atom in nine of ten, but about one magnetic run in fifty ended in another state."}, "notes": ["A learned potential took the relaxation's first steps, and DFT finished it. No distortion of lower symmetry was looked for, except any that an order of spins or orbitals brings, so the crystal may be unstable against one.", "The values with spin–orbit coupling rest on a further run, with no atom moved. All the others leave it out. In our tests on four compounds of Pb, formation energies lay 0.12 eV per atom below measured enthalpies on average without the coupling, and 0.03 below with it.", "The hull is built from a list of measured and predicted phases of these elements, in the same method. Most of those were relaxed by a learned potential and then loosely by DFT, which in a few left the potential's cell as it was.", "Without spin–orbit coupling, which lowers free atoms of Tl, Pb, Bi and Po, the cohesive energy is too high.", "The formation energy is relative to bcc Li, fcc Pb, solid Br₂ and F₂ molecules.", "Our list of phases has no other structure of this formula, so none was compared.", "Without spin–orbit coupling, the gap in r²SCAN of a halide of Tl or Pb is typically about 10% too narrow.", "With spin–orbit coupling a gap in r²SCAN is usually too narrow, so it needn't be nearer the real one than the gap without."], "values": {"formation_energy_eV_per_atom": -2.328, "energy_above_hull_meV_per_atom": 57, "cohesive_energy_eV_per_atom": 3.82, "band_gap_eV": 4.25, "gap_is_direct": false, "least_direct_gap_eV": 4.58, "density_g_per_cm3": 5.8, "volume_Å3_per_atom": 19.0, "magnetic_order": "none", "formation_energy_with_spin_orbit_eV_per_atom": -2.256, "band_gap_with_spin_orbit_eV": 3.65, "least_direct_gap_with_spin_orbit_eV": 3.94, "dimensions_of_bonding": 3, "is_polar": false, "nearest_neighbours_Å": {"Li–F": 1.93, "Pb–F": 2.48, "Pb–Br": 3.21}, "neighbours": {"Li": "4 F at 1.93 Å, 2 Li at 2.79 Å, 2 Pb at 3.30 Å and 1 Br at 3.32 Å [2 more Br at 3.88 Å]", "Pb": "4 F at 2.48 Å and 4 Br (2 at 3.21 and 2 at 3.22 Å) [PbF₄Br₄ square antiprism]", "Br": "4 Pb (2 at 3.21 and 2 at 3.22 Å) and 1 Li at 3.32 Å", "F": "2 Li at 1.93 Å (92° apart) and 2 Pb at 2.48 Å"}, "lowest_mixture_of_other_formulas": [{"formula": "PbBrF", "space_group": "P4/nmm", "share_of_atoms": 0.6, "formation_energy_eV_per_atom": -1.86, "structure_is_from": "the Materials Project"}, {"formula": "LiF", "space_group": "Fm-3m", "share_of_atoms": 0.4, "formation_energy_eV_per_atom": -3.171, "structure_is_from": "the Materials Project"}], "energy_above_that_mixture_meV_per_atom": 57}, "structure": {"cell": {"a": 5.602, "b": 12.415, "c": 5.464}, "sites": [["Li", "4c", 0, 0.023, 0.25], ["Pb", "4c", 0, 0.3822, 0.25], ["Br", "4c", 0, 0.7554, 0.25], ["F", "8e", 0.2387, 0, 0]], "relaxed_in": "r²SCAN", "before_relaxation": {"source": "a calculated one from the Open Quantum Materials Database", "space_group": "Cmcm", "cell": {"a": 5.551, "b": 12.057, "c": 5.457}, "sites": [["Li", "4c", 0, 0.0279, 0.25], ["Pb", "4c", 0, 0.3783, 0.25], ["Br", "4c", 0, 0.7532, 0.25], ["F", "8e", 0.2398, 0, 0]]}}, "notes_on_the_results": {"notes": ["Through its 1 Br and 4 F, Li shares faces with 2 Pb, edges with 2 Li, and corners with 6 Pb. Through its 4 Br and 4 F, Pb shares faces with 2 Li, edges with 6 Pb, and corners with 6 Li and 4 Pb.", "No moments survive from a start with parallel spins.", "The band gap is indirect, from a point near k = (0.56, 0, 0) to the zone-boundary point k = (0, 1, 0). The least direct gap lies at the zone-boundary point k = (0, 1, 0). Here k is in the reciprocal axes of the conventional cell."]}, "run_times": {"relaxation_and_ground_state": ["The learned potential PET-MAD, first guess at the structure, which DFT may not use (10 atoms): 10 s on 4 vCPUs (AMD EPYC).", "r²SCAN single point, 2 runs (10 atoms): 8 s (36 k-points) and 10 s (48 k-points, spin-polarised) on 4 vCPUs (Intel Xeon).", "r²SCAN relaxation (10 atoms, 48 k-points, 6 steps): 20 s on 4 vCPUs (Intel Xeon).", "r²SCAN relaxation (10 atoms, 200 k-points, 2 steps): 8 s on 16 vCPUs (Intel Xeon).", "r²SCAN single point with band energies, 2 runs (10 atoms, 48 k-points): 18 s (bands at 29 k-points) and 24 s (bands at 75 k-points) on 4 vCPUs (Intel Xeon).", "r²SCAN+SOC single point with band energies (10 atoms, 36 k-points, bands at 11 k-points): 18 s on 4 vCPUs (Intel Xeon).", "r²SCAN+SOC single point with band energies (10 atoms, 36 k-points, with a search for the band edges over many further k-points): 11 s on 16 vCPUs (Intel Xeon).", "Together these used 12 vCPU-minutes."]}}